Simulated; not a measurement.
{"formula": "MgHgS2", "space_group": "I-42d", "property": "electronic permittivity and Born charges", "method": {"name": "HSE06 perturbation theory, with the ions held, on the structure from r²SCAN", "program": "dft", "known_error": "In our tests of HSE06 on 19 crystals without moments, the electronic permittivity was typically 2% from the measured one, and at worst 35% too low."}, "notes": ["The indices and the reflectance, at normal incidence, hold well below the gap and above the vibrations, and the polarisability is by Clausius and Mossotti's relation. A single permittivity is a mean over directions, and the single index and the reflectance follow from the mean electronic permittivity. The principal indices are listed lowest first, and the birefringence is their spread.", "Tensors have x along a and y in the plane of a and b, and a Born tensor is that of the atom at its site's listed position, with a row for each direction of the field.", "The structure's stability wasn't tested in HSE06.", "The values leave out spin–orbit coupling.", "The remaining notes are on the crystal's structure and ground state.", "The gap in r²SCAN is typically 20 to 30% too narrow, by our tests."], "structure": {"cell": {"a": 5.772, "c": 11.639}, "sites": [["Mg", "4a", 0, 0, 0], ["Hg", "4b", 0, 0, 0.5], ["S", "8d", 0.2316, 0.25, 0.125]], "relaxed_in": "r²SCAN", "starting_structure": "a calculated one from the Alexandria database"}, "values": {"electronic_permittivity": 5.2, "refractive_index": 2.28, "principal_refractive_indices": [2.274, 2.274, 2.293], "birefringence": 0.019, "reflectance_below_the_gap": 0.152, "electronic_polarisability_Å3_per_formula_unit": 13.5, "electronic_permittivity_tensor": [[5.17, 0, 0], [0, 5.17, 0], [0, 0, 5.26]], "born_charges_e": [{"site": "Mg", "mean": 1.95, "tensor": [[2.01, 0.32, 0], [-0.32, 2.01, 0], [0, 0, 1.83]]}, {"site": "Hg", "mean": 2.49, "tensor": [[2.42, -0.32, 0], [0.32, 2.42, 0], [0, 0, 2.64]]}, {"site": "S", "mean": -2.22, "tensor": [[-2.24, 0, 0], [0, -2.18, 0.16], [0, 0.16, -2.23]]}]}, "ground_state": {"method": "r²SCAN", "program": "dft", "energy_above_hull_meV_per_atom": 36, "magnetic_order": "none"}, "run_times": {"this_property": ["HSE06 single point (8 atoms, 3×3×3 k-mesh): 10 s on 16 vCPUs (Intel Xeon).", "HSE06 DFPT permittivity and Born charges with their ground state (8 atoms, 3×3×3 k-mesh, 4×4×4 k-mesh for the field's response in a reduced basis, 8×8×8 k-mesh for the sum of the electric susceptibility, 2×2×2 k-mesh for the exact exchange in that response): 7.2 min on 16 vCPUs (Intel Xeon).", "Together these used 2.0 vCPU-hours."]}}